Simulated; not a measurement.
{"material": "amorphous La₄₅Hf₂₇Si₂₀Al₈ oxide", "family": "amorphous high-κ oxides", "design": {"base": "La", "second": "Si", "second_percent": 20, "third": "Al", "third_percent": 8, "fourth": "Hf", "fourth_percent": 27, "nitrogen": 0}, "nominal_atomic_percent": {"Al": 2.93, "Hf": 9.87, "La": 16.45, "O": 63.44, "Si": 7.31}, "method": "One cell of this glass, which learned potentials quenched from the melt and DFT then relaxed. One cell's values scatter about the glass's. Springs kept the hot anions from pairing. So fast a quench leaves more disorder than a real glass has, and the composition may really crystallise or unmix. VASP then calculated the cells in r²SCAN+rVV10 at one k-point, without spin. A cell counts as relaxed if no force is over 0.15 eV/Å. A learned potential proposes how the ions follow a strain or a field, and directions in which it slides are pinned. That can leave one cell's modulus a fifth too high. The moduli are Voigt's averages, an upper bound. Neighbours are counted within 1.32 times the cation's usual distance to its three nearest anions, and their means are over the cations. The mean bond length averages each kind of bond's median. The formation energy is from the elements' crystals and molecules, whose runs had their own cutoff and k-meshes, with no correction. The electrons' responses are plain r²SCAN's. The spectrum is of independent electrons on a finer mesh, with the empty bands raised by HSE06's shift. Tauc's line is fitted where α is 30,000 to 200,000 per cm, and no gap is given where it ends well below the cells' lowest transitions. The index is at 633 nm, from ε∞ in a finite field, with that spectrum's dispersion.", "check_against_measurements": {"summary": "Against measurements on dense films and bulk glasses of oxides and oxynitrides, this method's mean error, and its root-mean-square error in a change, were: density 1% low and 5% (45 cases); Young's modulus 18% low and 21% (29 cases); index 1% high and 3% (34 cases); dielectric constant κ 3% low and 37% (76 cases); Tauc gap 13% low and 23% (31 cases, and 1 with no value). Over amorphous materials of all sorts, they were 1% high and 2% for 50 bond lengths, and 1% high and 13% for 53 coordination numbers. No formation energy or thermal conductivity was compared.", "properties": {"density": {"bar": "met", "least_change_taken_as_resolved": "12%"}, "Young's modulus": {"bar": "missed, with an error in a change of 21% (23% among films), against a bar of 11% and 64% for predicting no change", "least_change_taken_as_resolved": "26%"}, "refractive index": {"bar": "missed, with an error in a change of 4.1% among films, against a bar of 3.5% and 19% for predicting no change", "least_change_taken_as_resolved": "7%"}, "dielectric constant κ": {"bar": "missed, with an error in a change of 37% (45% among films), against a bar of 15% and 90% for predicting no change", "least_change_taken_as_resolved": "57%"}, "Tauc gap": {"bar": "missed, with an error in a change of 23%, against a bar of 9% and 39% for predicting no change", "least_change_taken_as_resolved": "26%"}, "mean bond length": {"bar": "missed, with an error in a change of 2.7% among films, against a bar of 2% and 22% for predicting no change", "least_change_taken_as_resolved": "4%"}, "mean coordination number": {"bar": "missed, with an error in a change of 13% (15% among films), against a bar of 10% and 69% for predicting no change", "least_change_taken_as_resolved": "17%"}}}, "known_limit": "In the comparison with measurements, five of nine films with much La or Zr had a calculated κ of 1.6 to 1.8 times the measured one, though two of LaLuO₃ had a third too little. So a rise in κ that comes from adding either may not be real.", "atoms_in_the_cell": {"Al": 3, "Hf": 10, "La": 17, "O": 66, "Si": 8}, "density_g_per_cm3": 6.043, "youngs_modulus_gpa": 88.136, "mean_coordination": 5.658, "mean_bond_length_angstrom": 2.208, "formation_energy_ev_per_atom": -3.579, "static_dielectric_constant": 17.035, "refractive_index": 1.917, "tauc_gap_ev": 5.718, "bulk_modulus_gpa": 84.618, "shear_modulus_gpa": 33.224, "electronic_dielectric_constant": 3.587, "hse06_gap_between_levels_at_gamma_ev": 5.375, "failures": [], "structure_from_the_learned_potential": {"cubic_cell_side_angstrom": 11.512, "positions_angstrom": {"Al": [[0.679, 9.044, 8.146], [1.284, 9.355, 0.202], [8.263, 9.472, 2.304]], "Hf": [[6.363, 2.116, 0.082], [10.52, 9.363, 5.175], [5.933, 10.195, 0.687], [3.583, 8.228, 2.627], [6.248, 9.948, 8.201], [10.536, 6.219, 7.193], [0.184, 0.48, 9.997], [5.035, 10.053, 4.722], [2.791, 3.146, 5.608], [10.896, 3.168, 0.841]], "La": [[8.92, 4.249, 3.744], [9.304, 3.482, 9.213], [1.157, 11.131, 2.806], [7.397, 7.728, 5.063], [5.262, 4.801, 3.098], [1.688, 3.494, 8.896], [9.292, 9.403, 10.272], [3.972, 7.635, 10.26], [0.668, 0.602, 6.449], [3.749, 0.358, 9.896], [5.783, 1.876, 6.584], [8.204, 0.309, 4.424], [1.509, 5.369, 2.633], [0.117, 6.301, 10.593], [4.369, 1.352, 2.965], [5.195, 4.292, 9.224], [8.073, 6.055, 0.327]], "O": [[11.006, 4.031, 2.635], [9.201, 7.901, 2.154], [8.036, 10.97, 8.649], [7.515, 0.452, 0.26], [8.67, 9.434, 4.142], [6.399, 6.371, 9.858], [3.651, 10.485, 3.316], [3.302, 5.459, 9.638], [5.113, 0.025, 7.863], [2.307, 1.387, 4.692], [4.917, 0.482, 0.654], [10.046, 0.101, 11.208], [2.951, 7.169, 6.636], [1.113, 2.906, 6.684], [5.76, 2.931, 1.754], [1.03, 1.816, 1.305], [11.179, 11.317, 4.45], [3.775, 3.16, 7.38], [11.313, 10.196, 9.133], [4.621, 3.016, 4.644], [7.699, 9.225, 0.552], [11.273, 2.477, 10.337], [5.468, 9.992, 10.158], [10.201, 1.089, 8.303], [5.74, 0.434, 4.721], [1.583, 10.994, 11.128], [2.877, 2.457, 10.925], [1.766, 7.986, 10.788], [0.55, 9.562, 6.473], [9.166, 11.054, 2.14], [2.642, 5.062, 4.922], [7.658, 8.393, 8.72], [3.602, 9.722, 6.057], [11.214, 4.784, 8.552], [5.166, 8.135, 4.007], [4.835, 8.368, 8.028], [9.912, 4.585, 11.337], [3.667, 6.308, 2.06], [7.302, 3.688, 10.725], [5.351, 2.072, 9.883], [1.236, 4.25, 0.417], [9.59, 10.798, 6.439], [8.827, 5.933, 8.744], [6.599, 10.206, 2.705], [11.351, 7.543, 8.453], [2.049, 9.213, 1.762], [9.27, 2.064, 1.315], [6.538, 9.597, 6.14], [1.655, 1.002, 8.705], [11.327, 8.844, 3.385], [3.027, 3.337, 2.092], [2.2, 7.417, 4.071], [2.438, 9.073, 8.401], [6.82, 5.122, 5.057], [7.905, 2.453, 4.121], [6.906, 6.4, 7.185], [9.631, 7.702, 6.035], [8.045, 1.284, 6.758], [9.676, 7.319, 10.92], [0.554, 6.226, 5.881], [9.071, 4.896, 6.285], [6.959, 3.826, 7.557], [11.112, 9.274, 0.792], [0.052, 6.797, 1.587], [7.393, 5.436, 2.407], [4.675, 8.665, 0.93]], "Si": [[10.804, 8.164, 1.986], [2.08, 6.549, 5.426], [7.447, 4.958, 6.529], [9.032, 0.528, 0.872], [7.462, 6.81, 8.697], [8.976, 0.258, 7.59], [2.176, 2.905, 0.779], [3.451, 8.62, 7.207]]}}, "structure_relaxed_by_dft": {"cubic_cell_side_angstrom": 11.482, "positions_angstrom": {"Al": [[0.691, 9.03, 8.132], [1.283, 9.341, 0.205], [8.241, 9.441, 2.296]], "Hf": [[6.355, 2.099, 0.086], [10.487, 9.332, 5.172], [5.918, 10.157, 0.669], [3.578, 8.211, 2.61], [6.239, 9.922, 8.165], [10.499, 6.218, 7.182], [0.2, 0.496, 9.988], [5.053, 10.012, 4.684], [2.769, 3.123, 5.587], [10.864, 3.169, 0.846]], "La": [[8.905, 4.251, 3.745], [9.262, 3.483, 9.182], [1.136, 11.111, 2.813], [7.376, 7.676, 5.004], [5.237, 4.795, 3.112], [1.675, 3.486, 8.864], [9.293, 9.376, 10.22], [3.949, 7.624, 10.217], [0.646, 0.597, 6.444], [3.747, 0.351, 9.85], [5.765, 1.873, 6.554], [8.22, 0.305, 4.423], [1.519, 5.357, 2.623], [0.122, 6.277, 10.571], [4.361, 1.339, 2.951], [5.159, 4.256, 9.228], [8.049, 6.063, 0.337]], "O": [[10.987, 4.019, 2.65], [9.174, 7.869, 2.158], [8.016, 10.947, 8.649], [7.499, 0.431, 0.264], [8.656, 9.403, 4.13], [6.35, 6.354, 9.846], [3.659, 10.443, 3.285], [3.267, 5.431, 9.607], [5.089, 0.018, 7.823], [2.294, 1.355, 4.67], [4.911, 0.477, 0.659], [10.031, 0.101, 11.179], [2.948, 7.142, 6.62], [1.078, 2.906, 6.642], [5.737, 2.941, 1.738], [1.032, 1.797, 1.276], [11.106, 11.295, 4.445], [3.749, 3.136, 7.359], [11.3, 10.196, 9.1], [4.602, 3.005, 4.637], [7.689, 9.19, 0.54], [11.244, 2.489, 10.314], [5.443, 9.963, 10.122], [10.18, 1.103, 8.301], [5.742, 0.43, 4.694], [1.6, 10.974, 11.104], [2.899, 2.473, 10.882], [1.753, 7.974, 10.753], [0.562, 9.525, 6.452], [9.154, 11.013, 2.141], [2.625, 5.044, 4.915], [7.63, 8.38, 8.727], [3.601, 9.688, 6.012], [11.178, 4.783, 8.527], [5.165, 8.082, 3.975], [4.839, 8.341, 7.995], [9.874, 4.582, 11.333], [3.662, 6.288, 2.022], [7.301, 3.664, 10.699], [5.361, 2.045, 9.845], [1.232, 4.242, 0.406], [9.574, 10.768, 6.446], [8.787, 5.922, 8.733], [6.574, 10.152, 2.705], [11.299, 7.547, 8.445], [2.03, 9.192, 1.768], [9.251, 2.056, 1.32], [6.536, 9.556, 6.114], [1.661, 1.006, 8.678], [11.299, 8.822, 3.383], [3.012, 3.321, 2.098], [2.201, 7.404, 4.048], [2.449, 9.063, 8.382], [6.782, 5.096, 5.055], [7.896, 2.449, 4.116], [6.874, 6.398, 7.164], [9.584, 7.682, 6.026], [8.026, 1.293, 6.755], [9.66, 7.302, 10.906], [0.538, 6.234, 5.862], [9.046, 4.877, 6.278], [6.929, 3.818, 7.559], [11.078, 9.254, 0.779], [0.062, 6.78, 1.583], [7.376, 5.479, 2.441], [4.656, 8.632, 0.903]], "Si": [[10.777, 8.146, 1.98], [2.068, 6.539, 5.407], [7.419, 4.947, 6.526], [9.016, 0.519, 0.874], [7.418, 6.798, 8.683], [8.956, 0.266, 7.59], [2.178, 2.9, 0.766], [3.453, 8.602, 7.175]]}}, "run_times": ["melt and quench on the learned potential PET-MAD-S 1.6 (with VASP's single points, to correct its pressure), 6 runs (96 to 104 atoms): 7,924 to 13,511 s each on 4 vCPUs (AMD EPYC).", "r²SCAN+rVV10 relaxation in VASP, 6 runs (96 to 104 atoms): 446 to 2,473 s each on 16 vCPUs (AMD EPYC, Intel Xeon).", "r²SCAN response to a field in VASP, 4 runs (101 to 104 atoms): 1,740 to 4,808 s each on 16 vCPUs (AMD EPYC, Intel Xeon).", "r²SCAN+rVV10 force constants in VASP, 4 runs (101 to 104 atoms): 623 to 1,380 s each on 16 vCPUs (AMD EPYC, Intel Xeon).", "r²SCAN+rVV10 elastic constants in VASP, 6 runs (96 to 104 atoms): 1,791 to 3,587 s each on 16 vCPUs (AMD EPYC, Intel Xeon).", "HSE06 levels in VASP, 4 runs (101 to 104 atoms): 437 to 583 s each on 16 vCPUs (AMD EPYC).", "r²SCAN optical spectrum in VASP, 4 runs (101 to 104 atoms): 640 to 1,254 s each on 16 vCPUs (AMD EPYC, Intel Xeon).", "r²SCAN response to a field in VASP (again, by damped steps, as the Born charges had missed their sum rule) (101 atoms): 2,585 s on 16 vCPUs (Intel Xeon)."]}